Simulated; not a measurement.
{"formula": "VRu2Pt", "space_group": "P4/mmm", "property": "magnetic ground state among collinear orders", "method": {"name": "r²SCAN", "program": "dft", "known_error": "On metals of V to Ni other than oxides and halides in our tests, it told rightly whether a magnet has a net moment or is an antiferromagnet in 82 of 96, made strong magnets' net moments 14% too large on average, and gave moments to 13 of 22 that have no magnetic order. Its competing phases and elements may have used any of our builds. Put on one zero, their energies agreed within 0.13 meV per atom in nine of ten, but about one magnetic run in fifty ended in another state."}, "notes": ["The values leave out spin–orbit coupling."], "values": {"magnetic_order": "none", "kind_of_order_is_decided_in_this_method": true, "net_moment_μB_per_formula_unit": 0.0}, "structure": {"cell": {"a": 3.807, "c": 3.792}, "sites": [["V", "1a", 0, 0, 0], ["Ru", "2e", 0, 0.5, 0.5], ["Pt", "1c", 0.5, 0.5, 0]], "relaxed_in": "r²SCAN", "starting_structure": "a calculated one from the Open Quantum Materials Database"}, "ground_state": {"method": "r²SCAN", "program": "dft", "energy_above_hull_meV_per_atom": 18}, "notes_on_the_results": {"notes": ["No lower state came from starting with parallel or opposed spins. The first, coarse run had moments, which died in the relaxation."]}}